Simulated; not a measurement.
{"formula": "SrAu2SiS4", "space_group": "I222", "property": "spin–orbit splittings at the band edges", "method": {"name": "r²SCAN with spin–orbit coupling", "program": "dft", "known_error": "In our tests on 11 semiconductors with no atom heavier than tellurium, r²SCAN's split-off energies were typically 5% under the measured ones (in Carrier and Wei, arXiv:cond-mat/0403409), while its gaps are usually too narrow, and its spin splittings have had only one test against measurement (Sakano et al., arXiv:1205.3005)."}, "notes": ["The bands, and so the gap, were made self-consistent with spin–orbit coupling, with no atom moved.", "Coordinates of k are in the reciprocal axes of the conventional cell."], "caution": "The crystal's structure or ground state is in some doubt; see the notes after the results.", "structure": {"cell": {"a": 6.254, "b": 7.445, "c": 7.91}, "sites": [["Sr", "2a", 0, 0, 0], ["Au", "4h", 0.5, 0.3053, 0], ["Si", "2d", 0, 0.5, 0], ["S", "8k", 0.1901, 0.332, 0.838]], "relaxed_in": "r²SCAN+rVV10", "starting_structure": "a calculated one from the Alexandria database"}, "values": {"r²SCAN_gap_without_the_coupling_eV": 1.12, "r²SCAN_gap_with_the_coupling_eV": 1.05, "valence_top_at": "near k = (0.03, 0, 1)", "conduction_bottom_at": "near k = (0, 0, 0.02)", "valence_spin_splitting_meV": 12, "valence_spin_splitting_coefficient_α_eV_Å": 0.24, "conduction_spin_splitting_meV": 8, "conduction_spin_splitting_coefficient_α_eV_Å": 0.24}, "ground_state": {"method": "r²SCAN+rVV10", "program": "dft", "energy_above_hull_meV_per_atom": 54, "magnetic_order": "none"}, "notes_on_the_results": {"notes": ["Without the coupling, neither edge is a threefold level that lies clear of the other bands, so no split-off energy is given.", "Spins at the valence edge: the band's two branches lie 12 meV apart. The edge lies 0.033 Å⁻¹ from the zone-boundary point k = (0, 0, 1), where time reversal makes them meet, and 3.6 meV higher than the band there. Near that point they part by 2αk, with a linear coefficient α of 0.24 eV Å along [0 1 0] and 0.19 across it. The edge's offset is partly in a direction with less splitting, and parts the levels only as 0.024 Å⁻¹ would at the largest α. The spins point towards the point or away from it, in a radial pattern, one way where k lies along [0 0 1] and the other way where it lies across that. Their component along any one axis makes up at most 46% of their squared length, with each direction of k weighted by its splitting squared. Rashba's pattern makes up 0% of the spins' squared length, with the same weights.", "Spins at the conduction edge: the band's two branches lie 7.9 meV apart. The edge lies 0.017 Å⁻¹ from Γ, where time reversal makes them meet, and 1.3 meV lower than the band there. Near Γ they part by 2αk, with a linear coefficient α of 0.24 eV Å across [0 1 0] and next to nothing along it. The spins turn the opposite way to k as k goes round the point, in Dresselhaus's pattern. Their component along any one axis makes up at most 54% of their squared length, with each direction of k weighted by its splitting squared. Rashba's pattern makes up 0% of the spins' squared length, with the same weights.", "The remaining notes are on the crystal's structure and ground state.", "At its size, the gap in r²SCAN+rVV10 is typically 20 to 40% too narrow, by our tests, and can be under half the real one."]}, "run_times": {"this_property": ["r²SCAN single point, 2 runs (8 atoms): 8 s (45 k-points) and 14 s (6×6×6 k-mesh) on 4 vCPUs (AMD EPYC).", "r²SCAN single point with band energies, 2 runs (8 atoms, 45 k-points): 8 s (bands at 8 k-points) and 15 s (bands at 75 k-points) on 4 vCPUs (AMD EPYC).", "r²SCAN+SOC single point with band energies (8 atoms, 45 k-points, with a search for the band edges over many further k-points): 23 s on 16 vCPUs (AMD EPYC).", "Together these used 9.1 vCPU-minutes."]}}